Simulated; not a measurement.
{"fragment": "CH3CH2CH2CH", "formula": "C4H8", "face": "C54-TiSi₂(131)", "about": "Part of a network of reactions for the thermal atomic layer deposition of TiSi2 on itself. The slab was cut from the crystal at rev-vdW-DF2's lattice (a = 4.805, b = 8.267, c = 8.541 Å), and is 7.5 Å thick, with its lowest 50% of atoms held and Si and Ti outermost. In rev-vdW-DF2 its surface energy is 10% above that of the lowest face that was tried, (111), at chemical potentials midway between those of the film's equilibria with its two neighbouring solids. In rev-vdW-DF2's tests of this slab with Cl, CO and an adatom, a finer k-mesh than the energies' moved an energy of adsorption by up to 0.01 eV (0.8%), a wider cell (where the site was the same) by 0.008 eV (0.5%), and more held layers by 0.01 eV (0.7%), where the percentages are of those energies' mean size. By rev-vdW-DF2's static energies this ending would take up more Si even at the film's Si-poor limit, so a lone fragment here binds to a face that would probably be partly covered. The film is taken to be this form of the crystal, though it may grow in another, or be amorphous.", "method": "Plane-wave PAW DFT. rev-vdW-DF2 made the structures and vibrations, from starts that learned potentials proposed, and r²SCAN+rVV10, optB88-vdW and RPBE are single points on those structures. optB88-vdW is close kin to rev-vdW-DF2, so their agreement shows little, and RPBE has no dispersion, so it binds large fragments too weakly. A star marks what is adsorbed. Each fragment is alone in its cell on a clean face, where a film that grows is crowded and rough. Energies are electronic, with no zero-point energy unless they say so. The slab is Ti24Si48, with its lowest 36 atoms held, in a cell of 1.11 nm² by 25 Å, with a dipole correction. Its k-mesh is 2×2 shifted for structures and 3×3 shifted for energies, which are extrapolated from a Gaussian smearing of 0.2 eV. Each energy had a search for lower electronic states. rev-vdW-DF2's also tested for a magnet, and the other methods have spin only where it found one. Free molecules and solids were relaxed in rev-vdW-DF2 too, in cells and meshes of their own, and each method has one cutoff for them and the slab. Atoms count as bonded within 1.22 times the sum of their covalent radii plus 0.1 Å, and hollows of different stacking aren't told apart. Wavenumbers are with the slab held still, so by the reduced mass the stretch of a bond to one of its atoms is too low, by up to about half where that atom is much the lighter.", "search": "The learned potential PET-MAD relaxed 112 starts, which were made by docking it at random sites. It then tried 64 changes to the lowest. Another learned potential relaxed 144 more starts. DFT relaxed 5 of the proposed structures.", "known_errors": ["Against 9 binding energies of H, O and small molecules on Ru, Rh and Ir, derived from measurements, the mean absolute error was 0.33 eV (29% of the mean size) in rev-vdW-DF2, 0.49 (43%) in r²SCAN+rVV10, 0.33 (29%) in optB88-vdW and 0.29 (25%) in RPBE. In rev-vdW-DF2, all of them were too strong. RPBE's error is mostly that of NH₃ and two alkanes, which it binds too weakly or not at all. In rev-vdW-DF2, 7 differences between them of over 0.2 eV (0.61 on average) were 25% off, and 100% had the right sign. So rev-vdW-DF2 missed our pass mark (0.2 eV and 25%, with differences under 50% off and 85% right in sign). Trends between faces are barely tested. No measured case had a halogen, a precursor or a large ligand, or was on Mo or a compound.", "A random 75 early fragments were searched again, about three times as hard and from another seed. In rev-vdW-DF2 that found a state over 0.1 eV lower (3% of a mean formation energy) in 6 of them, by at most 0.8 eV. The larger ones among them had had about 50 to 65 starts on PET-MAD, where later ones have 112."], "first_starts_that_became_something_else_on_PET-MAD": {"CH3CH2CHCH2*": 2, "cyclo[CH(CH3)CH2CH2]*": 1}, "formation_energy_eV": {"reaction": "4 CH4(g) → CH3CH2CH2CH* + 4 H2(g)", "rev-vdW-DF2": 1.83, "r²SCAN+rVV10": 2.1, "optB88-vdW": 1.82, "RPBE": 3.21, "range": "1.39 eV, 62% of their mean size (0.28 eV without RPBE)", "signs": "agree"}, "in_rev-vdW-DF2": {"bonded": "C to 1 Si and 2 Ti; H to 1 Ti (×2); C to 1 Ti", "bonds_to_the_slab_Å": {"C1–Si(s)": [1.88], "C1–Ti(s)": [2.22, 2.26], "H2–Ti(s)": [2.09], "C3–Ti(s)": [2.5], "H5–Ti(s)": [2.01]}, "own_bonds_Å": {"C1–C3": 1.51, "C3–H5": 1.15, "C3–C6": 1.54, "C6–C9": 1.52}, "bader_charge_e": -1.16, "bader_charges_e": {"C1": -1.15, "C3": 0.01, "C6": 0.06, "C9": 0.03}, "work_function_eV": {"clean": 4.38, "with_it": 3.93}, "d_band_centre_of_the_bonded_atoms_when_clean_eV": 1.09, "largest_move_of_a_slab_atom_Å": 0.16, "wavenumbers_cm-1": "44 68 116 162 190 249 345 372 499 519 665 756 821 858 974 1048 1071 1073 1201 1244 1281 1301 1328 1362 1425 1444 1450 1496 2415 2703 2910 2922 2937 2957 2999 3012", "poses_and_their_eV_above_it_on_the_structures_mesh": [["C to 1 Si and 2 Ti; H to 1 Ti (×2); C to 1 Ti", 0.0], ["C to 1 Si and 2 Ti; H to 1 Ti (×2); C to 1 Ti", 0.02], ["C to 1 Si and 2 Ti; H to 1 Ti (×2); C to 1 Ti", 0.22]], "structure_Å": "C1 0.00 0.00 1.12; H2 -0.13 -1.06 1.48; C3 -0.39 0.96 2.22; H4 -1.21 0.52 2.83; H5 -0.83 1.95 1.84; C6 0.75 1.43 3.15; H7 1.50 1.95 2.52; H8 0.35 2.18 3.85; C9 1.40 0.28 3.90; H10 1.85 -0.44 3.20; H11 2.19 0.64 4.57; H12 0.66 -0.26 4.51; Ti(s) -0.36 -1.39 -0.57; Ti(s) -1.27 1.45 -0.06; Si(s) 1.42 0.44 -0.04"}, "run_times": ["a search for a fragment's poses with the learned potential PET-MAD (84 atoms): 1,020 s on 16 vCPUs (Intel Xeon).", "relaxations with a learned potential, and not DFT (84 atoms): 21 s on one shared H100.", "rev-vdW-DF2 relaxation of a slab, 6 runs (72 to 84 atoms): 31 to 325 s each on 16 vCPUs (AMD EPYC, Intel Xeon).", "rev-vdW-DF2 single point on a slab, with a search for lower electronic states, 3 runs (72 to 84 atoms): 14 to 420 s each on 16 vCPUs (AMD EPYC, Intel Xeon).", "r²SCAN+rVV10 single point on a slab, with a search for lower electronic states, 2 runs (72 to 84 atoms): 104 to 154 s each on 16 vCPUs (AMD EPYC, Intel Xeon).", "optB88-vdW single point on a slab, with a search for lower electronic states, 2 runs (72 to 84 atoms): 31 to 44 s each on 16 vCPUs (AMD EPYC).", "RPBE single point on a slab, with a search for lower electronic states, 2 runs (72 to 84 atoms): 40 to 70 s each on 16 vCPUs (Intel Xeon).", "rev-vdW-DF2 force constants of an adsorbate by finite differences in the DFT code, 2 runs (84 atoms): 457 s each on 16 vCPUs (AMD EPYC)."]}